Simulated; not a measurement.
{"material": "amorphous Hf₄₁Zr₃₅Al₂₄ oxynitride with 10% N", "family": "amorphous high-κ oxides", "design": {"base": "Hf", "second": "Al", "second_percent": 24, "third": "Zr", "third_percent": 35, "fourth": null, "fourth_percent": 0, "nitrogen": 10}, "nominal_atomic_percent": {"Al": 8.6, "Hf": 14.69, "N": 6.42, "O": 57.75, "Zr": 12.54}, "method": "One cell of this glass, which learned potentials quenched from the melt and DFT then relaxed. One cell's values scatter about the glass's. Springs kept the hot anions from pairing. So fast a quench leaves more disorder than a real glass has, and the composition may really crystallise or unmix. VASP then calculated the cells in r²SCAN+rVV10 at one k-point, without spin. A cell counts as relaxed if no force is over 0.15 eV/Å. A learned potential proposes how the ions follow a strain or a field, and directions in which it slides are pinned. That can leave one cell's modulus a fifth too high. The moduli are Voigt's averages, an upper bound. Neighbours are counted within 1.32 times the cation's usual distance to its three nearest anions, and their means are over the cations. The mean bond length averages each kind of bond's median. The formation energy is from the elements' crystals and molecules, whose runs had their own cutoff and k-meshes, with no correction. The electrons' responses are plain r²SCAN's. The spectrum is of independent electrons on a finer mesh, with the empty bands raised by HSE06's shift. Tauc's line is fitted where α is 30,000 to 200,000 per cm, and no gap is given where it ends well below the cells' lowest transitions. The index is at 633 nm, from ε∞ in a finite field, with that spectrum's dispersion.", "check_against_measurements": {"summary": "Against measurements on dense films and bulk glasses of oxides and oxynitrides, this method's mean error, and its root-mean-square error in a change, were: density 1% low and 5% (45 cases); Young's modulus 18% low and 21% (29 cases); index 1% high and 3% (34 cases); dielectric constant κ 3% low and 37% (76 cases); Tauc gap 13% low and 23% (31 cases, and 1 with no value). Over amorphous materials of all sorts, they were 1% high and 2% for 50 bond lengths, and 1% high and 13% for 53 coordination numbers. No formation energy or thermal conductivity was compared.", "properties": {"density": {"bar": "met", "least_change_taken_as_resolved": "12%"}, "Young's modulus": {"bar": "missed, with an error in a change of 21% (23% among films), against a bar of 11% and 64% for predicting no change", "least_change_taken_as_resolved": "26%"}, "refractive index": {"bar": "missed, with an error in a change of 4.1% among films, against a bar of 3.5% and 19% for predicting no change", "least_change_taken_as_resolved": "7%"}, "dielectric constant κ": {"bar": "missed, with an error in a change of 37% (45% among films), against a bar of 15% and 90% for predicting no change", "least_change_taken_as_resolved": "57%"}, "Tauc gap": {"bar": "missed, with an error in a change of 23%, against a bar of 9% and 39% for predicting no change", "least_change_taken_as_resolved": "26%"}, "mean bond length": {"bar": "missed, with an error in a change of 2.7% among films, against a bar of 2% and 22% for predicting no change", "least_change_taken_as_resolved": "4%"}, "mean coordination number": {"bar": "missed, with an error in a change of 13% (15% among films), against a bar of 10% and 69% for predicting no change", "least_change_taken_as_resolved": "17%"}}}, "known_limit": "In the comparison with measurements, five of nine films with much La or Zr had a calculated κ of 1.6 to 1.8 times the measured one, though two of LaLuO₃ had a third too little. So a rise in κ that comes from adding either may not be real.", "atoms_in_the_cell": {"Al": 8, "Hf": 15, "N": 6, "O": 57, "Zr": 12}, "density_g_per_cm3": 6.854, "youngs_modulus_gpa": 104.132, "mean_coordination": 5.714, "mean_bond_length_angstrom": 2.054, "formation_energy_ev_per_atom": -3.347, "bulk_modulus_gpa": 108.99, "shear_modulus_gpa": 38.833, "failures": [], "structure_from_the_learned_potential": {"cubic_cell_side_angstrom": 10.695, "positions_angstrom": {"Al": [[6.917, 7.692, 0.343], [3.83, 1.46, 0.418], [9.144, 2.541, 2.909], [7.961, 8.814, 3.295], [1.286, 5.233, 10.565], [1.445, 2.642, 1.981], [8.793, 3.657, 5.73], [5.789, 4.691, 4.315]], "Hf": [[1.88, 0.935, 8.577], [10.415, 8.292, 0.522], [7.267, 7.424, 6.051], [5.849, 1.761, 3.302], [2.32, 5.124, 3.514], [10.631, 3.37, 8.719], [5.038, 9.946, 5.182], [8.454, 4.635, 0.187], [9.168, 6.788, 8.59], [8.463, 5.907, 3.055], [0.99, 5.354, 6.469], [7.064, 1.752, 0.147], [5.02, 7.566, 2.874], [2.323, 2.185, 5.471], [3.434, 3.918, 8.661]], "N": [[0.718, 6.128, 4.264], [10.527, 1.832, 2.015], [1.509, 4.733, 8.458], [10.117, 5.249, 9.874], [3.463, 0.338, 9.789], [2.609, 2.399, 7.508]], "O": [[6.064, 5.706, 5.932], [1.273, 9.184, 3.212], [6.544, 3.768, 0.19], [10.54, 1.177, 8.547], [1.56, 4.375, 1.5], [2.687, 1.286, 1.774], [5.088, 3.732, 2.733], [7.901, 6.287, 1.149], [5.032, 0.116, 7.044], [0.658, 1.27, 5.669], [7.759, 3.23, 7.101], [5.296, 8.21, 6.646], [6.509, 0.699, 4.998], [3.123, 8.116, 9.046], [6.423, 6.037, 3.207], [9.1, 4.212, 2.131], [10.293, 3.87, 6.673], [5.353, 6.75, 0.521], [8.442, 0.158, 10.69], [7.594, 1.896, 2.305], [9.073, 2.227, 4.685], [8.219, 5.855, 6.996], [3.939, 3.132, 10.526], [2.577, 4.442, 5.611], [5.005, 10.621, 3.176], [3.838, 8.526, 4.256], [1.153, 2.443, 10.203], [7.426, 5.733, 9.344], [5.411, 1.367, 1.16], [3.289, 0.559, 4.778], [4.517, 5.546, 7.95], [3.179, 5.407, 10.344], [0.547, 10.007, 0.431], [8.511, 8.172, 10.236], [8.153, 0.352, 7.106], [5.663, 3.019, 5.052], [2.249, 7.106, 6.521], [10.501, 6.872, 7.05], [0.084, 9.272, 6.015], [10.669, 8.258, 9.133], [6.784, 8.519, 1.956], [1.267, 6.985, 0.513], [4.216, 5.855, 4.362], [2.414, 10.041, 7.488], [9.519, 7.914, 2.388], [6.5, 8.614, 4.434], [9.059, 9.973, 4.038], [3.762, 8.794, 1.601], [8.942, 2.727, 10.18], [3.581, 6.148, 2.102], [6.113, 8.953, 9.68], [6.545, 0.93, 9.065], [1.991, 3.099, 3.627], [8.073, 8.373, 7.6], [8.632, 7.398, 4.543], [7.961, 4.57, 4.492], [5.332, 3.131, 7.953]], "Zr": [[3.297, 7.395, 0.195], [10.311, 1.093, 0.193], [1.194, 8.445, 7.571], [2.934, 10.2, 2.914], [0.038, 8.09, 4.265], [6.527, 4.789, 7.782], [9.602, 0.354, 5.626], [4.386, 9.725, 8.672], [4.132, 6.6, 6.249], [4.798, 4.671, 0.955], [7.778, 9.956, 8.946], [6.391, 1.677, 6.856]]}}, "structure_relaxed_by_dft": {"cubic_cell_side_angstrom": 10.648, "positions_angstrom": {"Al": [[6.909, 7.645, 0.326], [3.809, 1.427, 0.391], [9.101, 2.506, 2.916], [7.941, 8.796, 3.286], [1.285, 5.221, 10.44], [1.452, 2.629, 1.946], [8.723, 3.654, 5.721], [5.815, 4.669, 4.294]], "Hf": [[1.867, 0.919, 8.478], [10.377, 8.237, 0.555], [7.226, 7.421, 6.036], [5.792, 1.724, 3.29], [2.273, 5.113, 3.456], [10.52, 3.328, 8.674], [4.997, 9.904, 5.165], [8.405, 4.621, 0.206], [9.126, 6.781, 8.564], [8.505, 5.879, 3.068], [0.954, 5.327, 6.438], [7.034, 1.741, 0.165], [5.054, 7.551, 2.845], [2.372, 2.214, 5.423], [3.434, 3.904, 8.616]], "N": [[0.572, 6.015, 4.198], [10.493, 1.793, 2.032], [1.473, 4.722, 8.446], [10.039, 5.229, 9.791], [3.412, 0.301, 9.723], [2.64, 2.389, 7.462]], "O": [[6.034, 5.719, 5.9], [1.268, 9.082, 3.227], [6.506, 3.762, 0.164], [10.457, 1.156, 8.417], [1.553, 4.352, 1.438], [2.667, 1.262, 1.743], [5.092, 3.697, 2.725], [7.944, 6.291, 1.173], [4.978, 0.157, 7.013], [0.709, 1.306, 5.629], [7.714, 3.242, 7.107], [5.275, 8.209, 6.638], [6.467, 0.692, 4.973], [3.09, 8.045, 8.968], [6.424, 6.017, 3.176], [9.067, 4.166, 2.135], [10.225, 3.847, 6.652], [5.345, 6.726, 0.565], [8.415, 0.163, 0.032], [7.55, 1.878, 2.305], [9.035, 2.227, 4.689], [8.177, 5.835, 6.98], [3.894, 3.103, 10.485], [2.534, 4.441, 5.561], [4.985, 10.513, 3.143], [3.828, 8.439, 4.267], [1.137, 2.372, 10.111], [7.363, 5.79, 9.346], [5.377, 1.339, 1.153], [3.302, 0.566, 4.726], [4.467, 5.54, 7.864], [3.198, 5.391, 10.269], [0.578, 9.943, 0.466], [8.496, 8.161, 10.203], [8.086, 0.377, 7.096], [5.604, 3.005, 5.065], [2.195, 7.086, 6.382], [10.46, 6.87, 7.012], [0.09, 9.271, 6.056], [0.001, 8.206, 9.126], [6.781, 8.506, 1.932], [1.27, 6.938, 0.508], [4.2, 5.788, 4.314], [2.446, 9.987, 7.402], [9.486, 7.912, 2.423], [6.469, 8.572, 4.403], [9.032, 9.94, 4.08], [3.741, 8.762, 1.592], [8.913, 2.715, 10.133], [3.549, 6.132, 2.081], [6.091, 8.879, 9.632], [6.488, 0.902, 9.061], [2.033, 3.092, 3.565], [8.061, 8.367, 7.564], [8.595, 7.374, 4.559], [7.869, 4.541, 4.48], [5.32, 3.137, 7.971]], "Zr": [[3.291, 7.366, 0.196], [10.288, 1.059, 0.218], [1.245, 8.377, 7.583], [2.901, 10.138, 2.888], [0.028, 8.05, 4.34], [6.477, 4.817, 7.773], [9.598, 0.369, 5.67], [4.384, 9.663, 8.605], [4.098, 6.601, 6.144], [4.758, 4.645, 0.964], [7.761, 9.924, 8.916], [6.342, 1.686, 6.832]]}}, "run_times": ["melt and quench on the learned potential PET-MAD-S 1.6 (with VASP's single points, to correct its pressure), 6 runs (98 to 103 atoms): 3,994 to 7,244 s each on 4 vCPUs (AMD EPYC, Intel Xeon).", "r²SCAN+rVV10 relaxation in VASP, 6 runs (98 to 103 atoms): 337 to 1,197 s each on 16 vCPUs (AMD EPYC, Intel Xeon).", "r²SCAN response to a field in VASP, 4 runs (98 to 103 atoms): 840 to 2,332 s each on 16 vCPUs (AMD EPYC, Intel Xeon).", "r²SCAN+rVV10 force constants in VASP, 4 runs (98 to 103 atoms): 697 to 1,051 s each on 16 vCPUs (AMD EPYC, Intel Xeon).", "r²SCAN+rVV10 elastic constants in VASP, 6 runs (98 to 103 atoms): 645 to 1,458 s each on 16 vCPUs (AMD EPYC, Intel Xeon).", "HSE06 levels in VASP, 4 runs (98 to 103 atoms): 129 to 320 s each on 16 vCPUs (AMD EPYC).", "r²SCAN optical spectrum in VASP, 4 runs (98 to 103 atoms): 405 to 965 s each on 16 vCPUs (AMD EPYC, Intel Xeon)."]}